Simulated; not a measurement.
{"formula": "ScZr2Cu", "space_group": "I4/mmm", "property": "orbital make-up of the electronic states", "method": {"name": "r²SCAN, with Löwdin's projections of the states", "program": "our DFT code", "known_error": "In our tests on 61 crystals, our DFT code and VASP agreed within 0.05 eV on a centre and 1 point on a share nine times in ten, but another choice of orbitals often changes a share by 10 to 60% of itself, and typically moves a centre by 0.1 eV, or by 0.3 for an early metal's d and 0.7 for a metal's p."}, "notes": ["Our DFT code projects the states on free atoms' orbitals, made orthogonal by Löwdin's method, and our own script averages over energy, so counts and shares are approximate.", "A shell's centre is the mean energy of the middle 80% of its filled states, over all its element's atoms, and its marks are the means around their 10% and 90% points. Its count includes its share of the bonds, so a formally empty shell has one too.", "Energies are from the Fermi level, and states are counted down to −12 eV, or −17 for Sc 3d and Zr 4d. A shell may have gaps between its marks, so its centre is a mean and needn't be a level. Weight in a distant band can pull a mark far out, and the centre too.", "Densities of states are of both spins, and are converged to about 5%, except beside narrow peaks and in dips. Those at the Fermi level are averaged over about 0.1 eV, so beside a steep edge they take in its tail.", "The rest of the states lies in shells that aren't named, such as most elements' outer s, or in no orbital, as between the atoms. Most metals' empty p shells aren't projected on, so their neighbours' counts and shares take in part of that weight.", "The d shell of Sc is wide enough to take in part of the neighbours' states, so its weight in the filled states and at the Fermi level can be too high."], "caution": "The crystal's structure or ground state is in some doubt; see the notes after the results.", "values": {"filled_shells": {"Sc 3d": {"electrons_per_atom": 1.8, "centre_eV": -1.44, "lower_mark_eV": -3.6, "upper_mark_eV": -0.2}, "Zr 4d": {"electrons_per_atom": 3.2, "centre_eV": -1.25, "lower_mark_eV": -3.1, "upper_mark_eV": -0.2}, "Cu 3d": {"electrons_per_atom": 9.7, "centre_eV": -3.3, "lower_mark_eV": -3.7, "upper_mark_eV": -2.5}}, "states_at_the_fermi_level_per_eV_per_atom": 0.99, "mean_states_per_eV_per_atom_in_ranges_from_the_fermi_level": {"−1.5 to 0 eV": 1.06, "−0.3 to 0 eV": 1.11, "0 to 0.3 eV": 0.77, "0 to 1.5 eV": 0.96}, "shares_at_the_fermi_level_percent": {"Zr 4d": 60, "Sc 3d": 20, "Cu 3d": 3, "the rest": 17}, "states_at_the_fermi_level_per_eV_per_atom_of_its_element": {"Sc 3d": 0.8, "Zr 4d": 1.19, "Cu 3d": 0.12}}, "structure": {"cell": {"a": 4.539, "c": 15.685}, "sites": [["Sc", "4e", 0, 0, 0.1443], ["Zr", "4c", 0, 0.5, 0], ["Zr", "4e", 0, 0, 0.36], ["Cu", "4d", 0, 0.5, 0.25]], "relaxed_in": "r²SCAN", "starting_structure": "a calculated one from the Alexandria database"}, "ground_state": {"method": "r²SCAN", "program": "our DFT code", "energy_above_hull_meV_per_atom": 50, "magnetic_order": "ferromagnetic", "kind_of_order_is_decided_in_this_method": false}, "notes_on_the_results": {"notes": ["Within 1.5 eV of the Fermi level the density of states, per eV and atom and averaged over about 0.1 eV, is highest (1.36) at −0.45 eV. It stays above half of that from −2.28 to +0.23 eV, which reaches beyond those 1.5 eV. Within 1.5 eV of the Fermi level it is lowest (0.59) at +0.30 eV.", "The remaining notes are on the crystal's structure and ground state.", "The magnetic order is undecided, since the lowest states are too close to rank with confidence. DFT often gives a metal weak moments that the real one lacks, so this one's may not be real."]}, "run_times": {"this_property": ["Our DFT code, r²SCAN single point with density of states, 2 runs (8 atoms, 15×15×15 k-mesh for the density of states, spin-polarised): 38 s (8×8×8 k-mesh) and 72 s (12×12×12 k-mesh) on 16 vCPUs (AMD EPYC)."]}}